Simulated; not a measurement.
{"formula": "Ba6Sr2Mg", "space_group": "C2/m", "property": "pair of antisites", "of": {"defect": "Ba and Sr on each other's sites", "charge": 0}, "method": {"name": "r²SCAN supercell, relaxed in a fixed cell", "program": "dft", "known_error": "It wasn't checked against measurement; in our tests larger cells changed it by up to 0.52 eV, and may change it by more where the two atoms aren't neighbours or leave their sites."}, "notes": ["Two nearby atoms of unlike elements, from among Ba, Mg and Sr, were exchanged in an antiferromagnetic supercell of 54 atoms that repeats every 13.3 Å, and all atoms were relaxed in the fixed cell.", "An element's sites are numbered in the order in which the structure lists them."], "caution": "The crystal's structure or ground state is in some doubt; see the notes after the results.", "values": {"energy_to_exchange_two_nearby_atoms_eV": -0.02}, "structure": {"cell": {"a": 21.356, "b": 4.424, "c": 11.454, "beta": 99.1}, "sites": [["Ba", "4i", 0.1451, 0, 0.4551], ["Ba", "4i", 0.2811, 0, 0.1848], ["Ba", "4i", 0.4013, 0, 0.9084], ["Sr", "4i", 0.0386, 0, 0.751], ["Mg", "2d", 0, 0.5, 0.5]], "relaxed_in": "r²SCAN", "starting_structure": "a calculated one from the Alexandria database"}, "ground_state": {"method": "r²SCAN", "program": "dft", "energy_above_hull_meV_per_atom": 15, "magnetic_order": "antiferromagnetic"}, "notes_on_the_results": {"notes": ["The cheapest pair is Ba3–Sr (4.49 Å), whose exchange takes −0.02 eV. Since that is below zero, the crystal is lower with some atoms exchanged than in this order.", "The mean distance to the atoms that were nearest to each site goes from 4.46 to 4.43 Å with Sr on Ba3's site (9 Ba and 3 Sr, which end at 4.24 to 4.62 Å) and from 3.62 to 3.70 Å with Ba on Sr's site (2 Mg).", "It has a net moment of 0.41 μB.", "A learned potential (PET-OMat) gave DFT its first guesses, and found no other low minimum by pushing the atoms around this pair, leaving aside any in which it goes back. Also relaxed: Ba3–Sr (4.29 Å), 0.03 eV higher; Ba2–Sr (4.40 Å), 0.06 eV higher; Ba1–Sr (4.37 Å), 0.09 eV higher; Ba1–Sr (4.25 Å), 0.10 eV higher; Mg–Sr (3.62 Å), 0.37 eV higher; Ba3–Mg (5.43 Å), 0.89 eV higher; Ba1–Mg (3.91 Å), 0.90 eV higher; Ba2–Mg (5.44 Å), 1.00 eV higher. Part of that comparison is only on the relaxation's coarser k-points.", "The remaining notes are on the crystal's structure and ground state.", "Only some starts reach its moments, and DFT often gives such a metal moments that the real one lacks, so this one's may not be real."]}, "run_times": {"this_property": ["The learned potential PET-OMat, relaxations of a supercell with an antisite pair (54 atoms, 9 defect positions): 40 s on 16 vCPUs (AMD EPYC).", "r²SCAN relaxation in a fixed cell, 10 runs (54 atoms, 6 k-points, spin-polarised): from 5.1 min (4 steps) to 42 min (10 steps) on 16 vCPUs, summing to 2.5 h.", "r²SCAN single point, 7 runs (spin-polarised): from 2.4 min (18 atoms, 18 k-points) to 65 min (54 atoms, 48 k-points) on 16 vCPUs (Intel Xeon), summing to 3.6 h.", "Together these used 98 vCPU-hours.", "Its runs, timed or not, include those on the perfect crystal."]}}